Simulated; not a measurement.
{"formula": "Rb3K4O2I3", "space_group": "Immm", "property": "band gap", "method": {"name": "HSE06, without phonons or spin–orbit coupling, but for the values that name the coupling", "program": "dft", "known_error": "In our tests on 150 semiconductors to which it gave 1 to 4 eV, HSE06 missed the measured gap by 0.3 eV on average, and was up to about 1 eV too narrow in ionic ones."}, "notes": ["The change that spin–orbit coupling makes to the gap is from HSE06 made self-consistent with it."], "values": {"band_gap_eV": 2.09, "gap_type": "direct", "valence_top_at": "Γ", "conduction_bottom_at": "Γ", "least_direct_gap_eV": 2.09, "band_gap_with_spin_orbit_eV": 2.08, "least_direct_gap_with_spin_orbit_eV": 2.08}, "structure": {"cell": {"a": 5.248, "b": 5.478, "c": 28.372}, "sites": [["Rb", "2a", 0, 0, 0], ["Rb", "4j", 0.5, 0, 0.4047], ["K", "4i", 0, 0, 0.1882], ["K", "4j", 0.5, 0, 0.098], ["O", "4i", 0, 0, 0.0988], ["I", "2c", 0.5, 0.5, 0], ["I", "4i", 0, 0, 0.313]], "relaxed_in": "r²SCAN+rVV10", "starting_structure": "a calculated one from the Alexandria database"}, "ground_state": {"method": "r²SCAN+rVV10", "program": "dft", "energy_above_hull_meV_per_atom": 26, "band_gap_eV": 1.29, "band_gap_with_spin_orbit_eV": 1.29, "magnetic_order": "none"}, "run_times": {"this_property": ["HSE06 single point with band energies (12 atoms, 35 k-points, bands at 3 k-points): 28 s on 16 vCPUs (Intel Xeon).", "HSE06 single point (12 atoms, 15 k-points): 9 s on 16 vCPUs (Intel Xeon).", "HSE06+SOC single point (12 atoms, 15 k-points): 88 s on 16 vCPUs (Intel Xeon).", "Together these used 33 vCPU-minutes."]}}